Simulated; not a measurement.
{"formula": "Ba5As4", "space_group": "Cmce", "property": "effective masses", "method": {"name": "r²SCAN+rVV10 without spin–orbit coupling or phonons, as the bare bands' conductivity masses, averaged over each edge's carriers at 300 K", "program": "The DFT code and BoltzTraP2 26.3.1", "known_error": "In our tests against HSE06 with spin–orbit coupling, r²SCAN's mean masses were 8% off for the electrons of 12 semiconductors and 13% off for the holes of nine, which were mostly too light."}, "notes": ["A carrier's mass is the harmonic mean over directions.", "The distance to the next band is the least at one k-point, among the states within 0.1 eV of the edge.", "Coordinates of k are in the reciprocal axes of the conventional cell."], "caution": "The crystal's structure or ground state is in some doubt; see the notes after the results.", "structure": {"cell": {"a": 16.849, "b": 8.544, "c": 8.618}, "sites": [["Ba", "4a", 0, 0, 0], ["Ba", "16g", 0.1469, 0.1689, 0.3357], ["As", "8d", 0.198, 0, 0], ["As", "8f", 0, 0.1051, 0.6042]], "relaxed_in": "r²SCAN+rVV10", "starting_structure": "a calculated one from the Open Quantum Materials Database"}, "values": {"electron_mass_mₑ": 2.1, "electron_masses_by_direction_mₑ": {"along b": 1.4, "along c": 1.8, "along a": 9.5}, "electron_density_of_states_mass_mₑ": 7.3, "effective_density_of_conduction_states_at_300_K_per_cm3": 4.9e+20, "conduction_bottom_at": "near k = (0, 0.46, 0)", "distance_to_the_next_conduction_band_eV": 0.0, "hole_mass_mₑ": 0.77, "hole_masses_by_direction_mₑ": {"along c": 0.42, "along b": 0.77, "along a": 4.0}, "hole_density_of_states_mass_mₑ": 0.92, "effective_density_of_valence_states_at_300_K_per_cm3": 2.2e+19, "valence_top_at": "Γ", "distance_to_the_next_valence_band_eV": 0.36}, "ground_state": {"method": "r²SCAN+rVV10", "program": "dft", "energy_above_hull_meV_per_atom": 0, "magnetic_order": "none"}, "notes_on_the_results": {"notes": ["The remaining notes are on the crystal's structure and ground state.", "At its size, the gap in r²SCAN+rVV10 is typically 20 to 40% too narrow, by our tests, and can be under half the real one."]}, "run_times": {"this_property": ["r²SCAN+rVV10 single point with band energies, 6 runs (18 atoms, 36 k-points): from 14 s (bands at 24 k-points) to 63 s (bands at 320 k-points) on 16 vCPUs (AMD EPYC), summing to 4.6 min.", "r²SCAN+rVV10 single point with band energies (18 atoms, 36 k-points, bands at 1 k-point): 23 s on 4 vCPUs (AMD EPYC).", "BoltzTraP2, band interpolation and Boltzmann transport (18 atoms, 6 bands, 635 irreducible k-points): 9 s on 4 vCPUs (Intel Xeon).", "Together these used 75 vCPU-minutes."]}}